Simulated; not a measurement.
{"formula": "Cu2V0.5As1.5O7", "space_group": "C2/c", "property": "random alloy", "of": {"alloy": "Cu2(V1-xAsx)2O7", "x": 0.75}, "method": {"name": "r²SCAN on a special quasirandom cell of 88 atoms, at 0 K and without the entropy of mixing; the gap is HSE06's without spin–orbit coupling, from that cell's highest filled level to its lowest empty one", "program": "The DFT code, and icet 4.0 for the arrangement", "known_error": "In our tests on nine magnetic oxides of copper, HSE06's gap was always wider than the measured one, by 1.4 eV on average."}, "notes": ["The gap is that of one small arrangement, whose outermost levels may lie on a few atoms, so it can differ in a larger cell.", "In our tests two codes' mixing energies differed by up to 1.3 meV per atom, which here would be 0.04 eV in the interaction parameter.", "Without a U, r²SCAN's gap in a compound with moments on an open d shell can be several times too narrow, or missing.", "r²SCAN can choose the wrong magnetic order for an end member, or give one to a crystal that really has none.", "The cell holds only 4 V atoms, so it is a rough stand-in for a random alloy.", "The distances are means over each shared site's 4 nearest atoms."], "structure": {"cell": {"a": 7.502, "b": 8.165, "c": 9.892, "beta": 111.67}, "sites": [["Cu", "8f", 0.2015, 0.0677, 0.4882], [{"V": 0.25, "As": 0.75}, "8f", 0.2338, 0.267, 0.7917], ["O", "4e", 0, 0.6598, 0.25], ["O", "8f", 0.1252, 0.0863, 0.104], ["O", "8f", 0.2734, 0.0885, 0.8754], ["O", "8f", 0.2336, 0.2506, 0.37]], "relaxed_in": "r²SCAN", "starting_structure": "one between the relaxed Cu2V2O7 and Cu2As2O7, both begun in the structure of Cu2V2O7, which is a measured one from the Crystallography Open Database"}, "values": {"band_gap_eV": 3.7, "mixing_energy_meV_per_atom": -0.5, "interaction_parameter_eV_per_shared_site": -0.014, "formation_energy_eV_per_atom": -1.304, "net_spin_moment_μB_per_atom": 0.0, "mean_sizes_of_spin_moments_in_atomic_spheres_μB": {"Cu": 0.69}, "density_g_per_cm3": 4.45, "volume_Å3_per_atom": 12.8, "volume_above_vegards_law_percent": 0.3, "mean_nearest_neighbour_distances_Å": {"V–O": 1.72, "As–O": 1.69}}, "ground_state": {"method": "r²SCAN", "program": "dft", "energy_above_hull_meV_per_atom": 5}, "notes_on_the_results": {"notes": ["Cu2As2O7 keeps this space group, but differs much from Cu2V2O7 in its atoms' places or its cell's shape, and the mixing energy and Vegard's law are taken from that form.", "Among measured and predicted phases the hull is of Cu3(AsO4)2 (P-1), VO(AsO4) (Cc) and CuV2O6 (P-1), and lies 5 meV per atom below those end members.", "The cell's spins were started in the antiferromagnetic order that was found for Cu2As2O7. No other start was tried, so a lower state may exist, and a real alloy's spins may be disordered. The mixing energy is taken from each end member's own lowest state, which for Cu2V2O7 is antiferromagnetic.", "The structure is the supercell's average, in Cu2V2O7's symmetry, and the atoms lie up to 0.28 Å from its sites. A learned potential took the relaxation's first steps, and DFT finished it.", "The formation energy is relative to fcc Cu, black As (not its usual form), bcc V and O₂ molecules."]}, "run_times": {"this_property": ["The learned potential PET-OMat, first guess at the structure, which DFT may not use (22 atoms): 10 s on 4 vCPUs (Intel Xeon).", "r²SCAN single point, 7 runs: from 11 s (22 atoms, 30 k-points, light settings) to 65 s (22 atoms, 30 k-points, spin-polarised, light settings) on 4 vCPUs, summing to 3.3 min.", "r²SCAN single point, 6 runs (spin-polarised): from 6 s (22 atoms, 48 k-points, light settings) to 19 s (22 atoms, 144 k-points) on 16 vCPUs (AMD EPYC), summing to 78 s.", "r²SCAN single point (22 atoms, 144 k-points, spin-polarised): 4 s on one H100 GPU.", "r²SCAN relaxation (22 atoms, 60 k-points, spin-polarised, 8 steps): 20 s on 16 vCPUs (AMD EPYC).", "r²SCAN relaxation (22 atoms, 30 k-points, spin-polarised, 6 steps): 54 s on 4 vCPUs (Intel Xeon 6975P-C).", "r²SCAN single point with band energies (22 atoms, 144 k-points, bands at 78 k-points, spin-polarised): 34 s on 16 vCPUs (AMD EPYC).", "r²SCAN single point with band energies (22 atoms, 144 k-points, bands at 17 k-points, spin-polarised): 4 s on one H100 GPU.", "The learned potential PET-MAD, first guess at the structure, which DFT may not use (22 atoms): 14 s on 4 vCPUs (AMD EPYC).", "r²SCAN single point, 3 runs (22 atoms): from 32 s (72 k-points, light settings) to 41 s (45 k-points, spin-polarised) on 4 vCPUs (Intel Xeon), summing to 1.8 min.", "r²SCAN single point, 22 runs (spin-polarised): from 10 s (22 atoms, 72 k-points, light settings) to 5.9 min (88 atoms, 36 k-points) on 16 vCPUs, summing to 15 min.", "r²SCAN relaxation, 7 runs (spin-polarised): from 13 s (22 atoms, 30 k-points, 2 steps) to 4.7 min (88 atoms, 12 k-points, 6 steps) on 16 vCPUs (Intel Xeon), summing to 8.1 min.", "r²SCAN single point with band energies, 6 runs (spin-polarised): from 42 s (44 atoms, 72 k-points, bands at 12 k-points) to 9.8 min (88 atoms, 36 k-points, bands at 33 k-points) on 16 vCPUs (Intel Xeon), summing to 30 min.", "The learned potential PET-OMat, relaxations of the shaken end members, with the choice of their supercell (88 atoms): 52 s on 4 vCPUs (AMD EPYC).", "icet and the learned potential PET-OMat, search for a special quasirandom structure, and its relaxation to start DFT from (88 atoms): 54 s on 4 vCPUs (AMD EPYC).", "HSE06 single point with band energies (88 atoms, 4 k-points, bands at 3 k-points, spin-polarised): 7.0 min on 32 vCPUs (Intel Xeon).", "Together these used 19 vCPU-hours and 8 s of an H100.", "Its runs, timed or not, include those on its pure end members."]}}